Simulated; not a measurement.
{"formula": "TmFe6Ga6", "space_group": "Immm", "property": "magnetic moments under pressure", "method": {"name": "r²SCAN, from cells of slightly less and more volume with the shape and atoms relaxed, at 0 K", "program": "our DFT code", "known_error": "In our tests of r²SCAN on three strongly magnetic metals, the net moment's fall with pressure was within 12% of the measured one in two of them, but three times too small in YFe₂, and in 29 crystals whose d ln m/d ln V was 1 or more, another meta-GGA found no magnetic order in half, and typically differed by a factor of two in the rest; none of those tests used our PAW files with 4f in the core."}, "notes": ["The remaining notes are on the crystal's structure and ground state.", "Tm is calculated as trivalent, with its 4f electrons held in the core, so their moment and levels are left out. Its PAW file is pslibrary's, regenerated with an added f projector that was set by agreement with VASP.", "r²SCAN can give a metal moments that are too large, or that the real one lacks, and can choose the wrong order."], "values": {"log_moment_slope_with_log_volume": 1.13, "hydrostatic_bulk_modulus_GPa": 126}, "structure": {"cell": {"a": 4.998, "b": 8.512, "c": 8.594}, "sites": [["Tm", "2a", 0, 0, 0], ["Fe", "4h", 0, 0.258, 0.5], ["Fe", "8k", 0.25, 0.25, 0.25], ["Ga", "4g", 0, 0.3328, 0], ["Ga", "4i", 0, 0, 0.3447], ["Ga", "4j", 0.5, 0, 0.1854]], "relaxed_in": "r²SCAN", "starting_structure": "a calculated one from the Materials Project"}, "ground_state": {"method": "r²SCAN", "program": "our DFT code", "energy_above_hull_meV_per_atom": 0, "magnetic_order_without_4f_moments": "ferromagnetic"}, "notes_on_the_results": {"notes": ["With 2% less and more volume (steps of 0.02 in ln V), and the shape and atoms relaxed, in the same magnetic order, the pressure changes by +2.67 and −2.36 GPa, which is a bulk modulus of 126 GPa. Each 1% of volume changes a by 0.33%, b by 0.34% and c by 0.33%.", "The integral of the spin density's size, which is 1.27 μB per atom, changes by −2.18% when squeezed and by +2.33% when stretched, so d ln m/d ln V is 1.13. The net moment changes by −0.164 and +0.194 μB per formula unit."]}, "run_times": {"this_property": ["Our DFT code, r²SCAN relaxation in a fixed cell, 6 runs (13 atoms, 500 k-points, spin-polarised): from 26 s (1 step) to 52 s (4 steps) on 16 vCPUs (AMD EPYC), summing to 4.0 min."]}}